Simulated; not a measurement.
{"formula": "CuFeI2Cl2", "space_group": "C2", "property": "effective masses", "method": {"name": "r²SCAN+U+rVV10 without spin–orbit coupling or phonons, as the bare bands' conductivity masses, averaged over each edge's carriers at 300 K", "program": "The DFT code and BoltzTraP2 26.3.1"}, "notes": ["A carrier's mass is the harmonic mean over directions.", "The distance to the next band is the least at one k-point, among the states within 0.1 eV of the edge.", "The masses are averaged over magnetic domains.", "Spin–orbit coupling on its heavy atoms can change the masses markedly.", "The moments are held in their order, which a real crystal may have lost at 300 K. Another order, even of nearly the same energy, can halve or double a heavy mass.", "These masses can depend strongly on the U, and with the same U two codes differed by a quarter in one of our tests. Real carriers in such a crystal may hop as small polarons, which are left out.", "The remaining notes are on the crystal's structure and ground state.", "r²SCAN binds monovalent Cu in halides too weakly against divalent Cu and the metal, by 0.3 to 0.5 eV for each Cu atom in our tests against measurement. So it makes the real CuCl, CuBr and CuI unstable, and halides with less Cu too stable.", "In our tests on five chlorides and bromides, the gap in r²SCAN with a U was up to 1.5 eV too narrow.", "r²SCAN+U+rVV10 can choose the wrong magnetic order, or give one to a crystal that really has none."], "caution": "Some of these results are doubtful; see the notes after them.", "values": {"electron_mass_mₑ": 8.0, "electron_masses_by_direction_mₑ": {"along b": 5.4, "at 13° from the normal to the ab plane": 8.1, "at 13° from a": 16}, "electron_density_of_states_mass_mₑ": 8.1, "effective_density_of_conduction_states_at_300_K_per_cm3": 5.7e+20, "distance_to_the_next_conduction_band_of_its_spin_eV": 0.23, "hole_mass_mₑ": 2.7, "hole_masses_by_direction_mₑ": {"along a": 1.0, "normal to the ab plane": 13, "along b": 28}, "hole_density_of_states_mass_mₑ": 5.4, "effective_density_of_valence_states_at_300_K_per_cm3": 3.1e+20, "distance_to_the_next_valence_band_of_its_spin_eV": 0.01}, "structure": {"cell": {"a": 8.336, "b": 10.579, "c": 5.733, "beta": 134.14}, "sites": [["Cu", "2a", 0, 0, 0], ["Fe", "2b", 0, 0.2263, 0.5], ["I", "4c", 0.2479, 0.366, 1.0093], ["Cl", "4c", 0.2161, 0.1152, 0.4748]], "relaxed_in": "r²SCAN+U+rVV10 (U = 2.5 eV on Fe)", "starting_structure": "a calculated one from the Open Quantum Materials Database"}, "ground_state": {"method": "r²SCAN+U+rVV10", "program": "dft", "energy_above_hull_meV_per_atom": 135, "magnetic_order": "antiferromagnetic"}, "notes_on_the_results": {"notes": ["The gap of these bands, 0.83 eV, is well under HSE06's, 1.79, but HSE06 can overstate the gaps of such compounds, so either may be the nearer.", "The magnetic cell is twice as large as the crystal's primitive cell. That folds the bands, so the next band can be the same one, brought from another wavevector."], "on_the_method": {"known_error": "We have no test on magnets or on bands as narrow as its electrons', whose masses depend strongly on the functional and the U, and whose real carriers often hop as small polarons."}}, "run_times": {"this_property": ["r²SCAN+U+rVV10 single point with band energies, 6 runs (12 atoms, 126 k-points, spin-polarised): from 23 s (bands at 1 k-point) to 3.3 min (bands at 320 k-points) on 16 vCPUs, summing to 8.7 min.", "BoltzTraP2, band interpolation and Boltzmann transport (12 atoms, 18 bands, 606 irreducible k-points): 12 s on 4 vCPUs (Intel Xeon).", "Together these used 2.3 vCPU-hours."]}}